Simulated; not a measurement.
{"formula": "Ti3Al", "space_group": "I4/mmm", "property": "magnetic moments under pressure", "method": {"name": "r²SCAN, from cells of slightly less and more volume with the shape and atoms relaxed, at 0 K", "program": "dft", "known_error": "In our tests of r²SCAN on three strongly magnetic metals, the net moment's fall with pressure was within 12% of the measured one in two of them, but three times too small in YFe₂, and in 29 crystals whose d ln m/d ln V was 1 or more, another meta-GGA found no magnetic order in half, and typically differed by a factor of two in the rest."}, "caution": "The crystal's structure or ground state is in some doubt; see the notes after the results.", "values": {"log_moment_slope_with_log_volume": 4.27, "hydrostatic_bulk_modulus_GPa": 109}, "measured": ["Measured on Ti3Al (P63/mmc): bulk modulus 113 GPa."], "structure": {"cell": {"a": 3.966, "c": 8.544}, "sites": [["Ti", "2a", 0, 0, 0], ["Ti", "4d", 0, 0.5, 0.25], ["Al", "2b", 0, 0, 0.5]], "relaxed_in": "r²SCAN", "starting_structure": "a calculated one from the Open Quantum Materials Database"}, "ground_state": {"method": "r²SCAN", "program": "dft", "energy_above_hull_meV_per_atom": 26, "magnetic_order": "antiferromagnetic"}, "notes_on_the_results": {"notes": ["With 2% less and more volume (steps of 0.02 in ln V), and the shape and atoms relaxed, in the same magnetic order, the pressure changes by +2.25 and −2.10 GPa, which is a bulk modulus of 109 GPa. Each 1% of volume changes a by 0.32% and c by 0.36%.", "The integral of the spin density's size, which is 0.50 μB per atom, changes by −8.84% when squeezed and by +8.24% when stretched, so d ln m/d ln V is 4.27.", "The remaining notes are on the crystal's structure and ground state.", "The crystal lies 26 meV per atom above another structure of this formula, one from the Materials Project in space group P6_3/mmc.", "DFT often gives a metal weak moments that the real one lacks, so this one's may not be real.", "In its magnetic order, a distortion strains the crystal by up to 0.7% and shifts atoms by up to 0.01 Å, which is averaged out in the structure that is given."]}, "run_times": {"this_property": ["r²SCAN relaxation in a fixed cell, 7 runs (8 atoms, 756 k-points, spin-polarised): from 19 s (2 steps) to 29 s (3 steps) on 16 vCPUs (AMD EPYC), summing to 2.9 min."]}}